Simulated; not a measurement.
{"formula": "Mn2Sb2O7", "space_group": "Fd-3m", "property": "band gap", "method": {"name": "HSE06, without phonons or spin–orbit coupling, but for the values that name the coupling", "program": "dft", "known_error": "In our tests on eight chalcogenides of divalent manganese, HSE06 missed the measured gap by 0.3 eV on average, and was about 1 eV too narrow in the one oxide."}, "notes": ["Whether the gap is direct is judged in the zone of the magnetic cell, which is twice as large as the crystal's primitive cell and folds its bands.", "That is with the moments along c, and is only an estimate, since a magnet's band edges may be other states in the two methods.", "The remaining notes are on the crystal's structure and ground state.", "A real form can lie above another if it is made at high pressure or temperature. DFT can also misrank two forms, as r²SCAN puts rutile above anatase, and hcp Co above bcc.", "r²SCAN+U can choose the wrong magnetic order, or give one to a crystal that really has none."], "caution": "The crystal's structure or ground state is in some doubt; see the notes after the results.", "structure": {"origin_choice": 2, "cell": {"a": 10.164}, "sites": [["Mn", "16c", 0, 0, 0], ["Sb", "16d", 0.5, 0.5, 0.5], ["O", "8a", 0.125, 0.125, 0.125], ["O", "48f", 0.4235, 0.125, 0.125]], "relaxed_in": "r²SCAN+U (U = 1.7 eV on Mn)", "starting_structure": "a calculated one from the Materials Project"}, "values": {"band_gap_eV": 1.68, "gap_type": "indirect", "least_direct_gap_eV": 1.76, "band_gap_with_spin_orbit_eV": 1.69, "sizes_of_the_largest_moments_within_atomic_spheres_μB": {"Mn": 4.33}}, "ground_state": {"method": "r²SCAN+U", "program": "dft", "energy_above_hull_meV_per_atom": 33, "band_gap_eV": 0.85, "band_gap_with_spin_orbit_eV": 0.85, "magnetic_order": "antiferromagnetic"}, "notes_on_the_results": {"notes": ["The gap with spin–orbit coupling is HSE06's, plus the 0.01 eV that the coupling adds to the gap in r²SCAN+U on this structure.", "The remaining notes are on the crystal's structure and ground state.", "Another structure of this formula, a measured one (COD 8104321) in space group P3_121, lies 12 meV per atom below the crystal."]}, "run_times": {"this_property": ["HSE06 single point with band energies (44 atoms, 18 k-points, bands at 4 k-points, spin-polarised): 1.7 min on 32 vCPUs (AMD EPYC)."]}}